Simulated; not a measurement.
{"formula": "CoNiSi4", "space_group": "P4/mmm", "property": "vacancy", "of": {"defect": "Ni vacancy", "charge": 0}, "method": {"name": "r²SCAN supercell, relaxed in a fixed cell", "program": "dft", "known_error": "In 25 pure metals the vacancy's energy was 0.3 eV from the measured one on average and up to 1.1 eV off; no alloy or metallic compound was checked, and of magnetic compounds only two oxides, whose O vacancies were 0.3 and 0.9 eV too high."}, "notes": ["It is in a supercell of 60 atoms that repeats every 10.0 Å.", "In the compound the chemical potential of Ni is at most its element's, and wherever it is lower, the vacancy costs less by as much."], "values": {"formation_energy_with_its_atom_put_in_its_element_eV": 2.64, "the_same_with_no_atom_moved_eV": 2.94, "element_as": "ferromagnetic fcc Ni (space group Fm-3m)", "change_of_net_moment_muB": 0.0}, "structure": {"cell": {"a": 3.773, "c": 5.33}, "sites": [["Co", "1a", 0, 0, 0], ["Ni", "1d", 0.5, 0.5, 0.5], ["Si", "4i", 0, 0.5, 0.2458]], "relaxed_in": "r²SCAN", "starting_structure": "an ordered model of a disordered alloy, made by putting other elements into a structure from the Materials Project or the Crystallography Open Database and relaxing it with the learned potential PET-OMat"}, "ground_state": {"method": "r²SCAN", "program": "dft", "energy_above_hull_meV_per_atom": 0, "magnetic_order": "none"}, "notes_on_the_results": {"notes": ["Relaxing moves the nearest atoms: 8 Si by 0.09 Å inwards on average.", "A learned potential (PET-OMat) gave DFT its first guess, and found no other low minimum by pushing the atoms around this vacancy."]}, "run_times": {"this_property": ["The learned potential PET-OMat, relaxations of a supercell with a vacancy (59 atoms, 1 defect position): 36 s on 16 vCPUs (AMD EPYC).", "r²SCAN relaxation in a fixed cell, 2 runs (3×3×3 k-mesh, 4 steps): 17 s (59 atoms) and 18 s (60 atoms) on 16 vCPUs (AMD EPYC).", "r²SCAN single point, 4 runs (59 atoms): from 14 s (3×3×3 k-mesh) to 46 s (192 k-points) on 16 vCPUs (AMD EPYC), summing to 1.7 min.", "r²SCAN single point, 2 runs (6 atoms): 5 s (270 k-points) and 9 s (1,920 k-points) on 4 vCPUs (AMD EPYC).", "Together these used 48 vCPU-minutes.", "Its runs, timed or not, include those on the perfect crystal, but not any shared ones behind its element's energy."]}}